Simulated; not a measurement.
{"formula": "Sc3Se2", "space_group": "Pnma", "property": "relaxed structure and formation energy", "method": {"name": "r²SCAN", "program": "dft", "known_error": "On compounds other than oxides and halides in our tests, it missed measured formation enthalpies by 0.06 eV per atom and volumes by 1.6% on average. Its competing phases and elements may have used any of our builds. Put on one zero, their energies agreed within 0.13 meV per atom in nine of ten, but about one magnetic run in fifty ended in another state."}, "notes": ["A learned potential took the relaxation's first steps, and DFT finished it. No distortion of lower symmetry was looked for, except any that an order of spins or orbitals brings, so the crystal may be unstable against one.", "The hull is built from a list of measured and predicted phases of these elements, in the same method. Most of those were relaxed by a learned potential and then loosely by DFT, which in a few left the potential's cell as it was.", "In our tests the cohesive energies of 22 transition metals missed by 0.4 eV per atom on average, and a compound carries its elements' errors in proportion.", "The states at the Fermi level are averaged over about 0.1 eV.", "A label such as Sc1 counts that element's sites, in the structure's order.", "The formation energy is relative to hcp Sc (ferromagnetic in r²SCAN, unlike the real metal; the moments lower that metal by about 40 meV per Sc atom) and trigonal Se.", "Our list of phases has no other structure of this formula, so none was compared."], "structure": {"cell": {"a": 10.461, "b": 3.698, "c": 10.328}, "sites": [["Sc", "4c", 0.0446, 0.25, 0.1258], ["Sc", "4c", 0.2109, 0.25, 0.7988], ["Sc", "4c", 0.3761, 0.25, 0.0666], ["Se", "4c", 0.3056, 0.25, 0.5004], ["Se", "4c", 0.4714, 0.25, 0.8224]], "relaxed_in": "r²SCAN", "before_relaxation": {"source": "a calculated one from the Alexandria database", "space_group": "Pnma", "cell": {"a": 10.494, "b": 3.698, "c": 10.382}, "sites": [["Sc", "4c", 0.0461, 0.25, 0.1257], ["Sc", "4c", 0.2119, 0.25, 0.7963], ["Sc", "4c", 0.3769, 0.25, 0.0652], ["Se", "4c", 0.3068, 0.25, 0.4974], ["Se", "4c", 0.4718, 0.25, 0.8206]]}}, "values": {"formation_energy_eV_per_atom": -1.449, "energy_above_hull_meV_per_atom": 20, "cohesive_energy_eV_per_atom": 4.88, "band_gap_eV": 0.0, "states_at_fermi_level_per_eV_per_atom": 0.39, "unenhanced_sommerfeld_coefficient_mJ_per_K2_per_mol_of_atoms": 0.91, "density_g_per_cm3": 4.87, "volume_Å3_per_atom": 19.98, "magnetic_order": "none", "dimensions_of_bonding": 3, "is_polar": false, "nearest_neighbours_Å": {"Sc–Se": 2.7}, "neighbours": {"Sc1": "5 Se (4 at 2.75 and 1 at 2.82 Å) and 11 Sc at 3.32 to 3.80 Å", "Sc2": "5 Se (4 at 2.74 to 2.80 and 1 at 3.24 Å) and 10 Sc at 3.16 to 3.80 Å", "Sc3": "5 Se (2 at 2.70, 1 at 2.71 and 2 at 2.74 Å) and 9 Sc at 3.16 to 3.70 Å", "Se1": "8 Sc (7 at 2.74 to 2.82 and 1 at 3.24 Å)", "Se2": "7 Sc at 2.70 to 2.80 Å"}, "lowest_mixture_of_other_formulas": [{"formula": "ScSe", "space_group": "P6_3/mmc", "share_of_atoms": 0.8, "formation_energy_eV_per_atom": -1.836, "structure_is_by_analogy": true}, {"formula": "Sc", "share_of_atoms": 0.2}], "energy_above_that_mixture_meV_per_atom": 20}, "notes_on_the_results": {"notes": ["Through its 5 Se, Sc1 shares edges with 11 Sc, and corners with 11 Sc (Sc–Se–Sc 132 to 146°). Through its 5 Se, Sc2 shares a face with 1 Sc, edges with 7 Sc, and corners with 16 Sc (Sc–Se–Sc 83 to 148°). Through its 5 Se, Sc3 shares a face with 1 Sc, edges with 8 Sc, and corners with 13 Sc (Sc–Se–Sc 126 to 144°).", "The ScSe in the mixture lies 33 meV per atom below a measured form, which is in space group Fm-3m (COD 1537916).", "The relaxed crystal is itself among the listed phases, one from Alexandria.", "No lower state came from starting with parallel or opposed spins."]}, "run_times": {"relaxation_and_ground_state": ["The learned potential PET-MAD, first guess at the structure, which DFT may not use (20 atoms): 12 s on 4 vCPUs (AMD EPYC).", "r²SCAN single point, 13 runs: from 15 s (20 atoms, 90 k-points, light settings) to 2.3 min (40 atoms, 40 k-points, spin-polarised, light settings) on 4 vCPUs, summing to 13 min.", "r²SCAN relaxation (20 atoms, 90 k-points, 5 steps): 62 s on 4 vCPUs (Intel Xeon 6975P-C).", "r²SCAN single point with band energies (20 atoms, 108 k-points, bands at 138 k-points): 3 s on one H100 GPU.", "Together these used 58 vCPU-minutes and 3 s of an H100."]}}